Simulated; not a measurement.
{"formula": "Gd2ZnSb4", "space_group": "P-4m2", "property": "electric field gradients and quadrupole couplings", "method": {"name": "r²SCAN+rVV10", "program": "dft", "known_error": "In our tests on 74 crystals, none a known magnet or with a U, 83 quadrupole couplings lay typically 10% from the measured ones, but small ones can be far off, and in four salts with nearly degenerate d orbitals Fe's Mössbauer splittings were mostly 1.6 to 3 times too large."}, "notes": ["The gradients are for atoms at rest. Vzz is the tensor's principal value of largest size. A coupling is the size of eQVzz/h, for the isotope's tabulated quadrupole moment Q (Stone, IAEA, INDC(NDS)-0833, 2021). A site's number counts its element's sites in the structure's order.", "Spin–orbit coupling is left out, which can move the gradients at and beside Gd and Sb. In our tests it moved some heavy elements' by next to nothing, and Bi's in Bi₂Se₃ by over half.", "The gradient at Gd is less sure than the known error says: in our tests on three metals, Gd's was 0.4 to 1.6 times the measured one.", "The gradients are those of the magnetic state, whose order, uneven filling of the orbitals or slight distortion can give a site a gradient or an asymmetry that the structure's symmetry forbids. Where it makes a site's atoms differ, the largest is given. An NQR line leaves out the hyperfine field of that order, which would split it."], "caution": "Some of these results are doubtful; see the notes after them.", "values": {"sites": {"Gd": {"Vzz_1e21_V_per_m2": 5.26, "asymmetry": 0.96, "isotope": "155Gd", "quadrupole_coupling_size_MHz": 162, "highest_NQR_line_MHz": 92.3}, "Zn": {"Vzz_1e21_V_per_m2": 1.06, "asymmetry": 0.0, "isotope": "67Zn", "quadrupole_coupling_size_MHz": 3.14, "highest_NQR_line_MHz": 0.941}, "Sb1": {"Vzz_1e21_V_per_m2": -37.1, "asymmetry": 0.0, "Vzz_axis": "along c", "isotope": "121Sb", "quadrupole_coupling_size_MHz": 488, "highest_NQR_line_MHz": 146}, "Sb2": {"Vzz_1e21_V_per_m2": -34.8, "asymmetry": 0.0, "Vzz_axis": "along c", "isotope": "121Sb", "quadrupole_coupling_size_MHz": 457, "highest_NQR_line_MHz": 137}, "Sb3": {"Vzz_1e21_V_per_m2": -18.0, "asymmetry": 0.47, "Vzz_axis": "at right angles to c", "isotope": "121Sb", "quadrupole_coupling_size_MHz": 236, "highest_NQR_line_MHz": 68.2}}}, "structure": {"cell": {"a": 4.299, "c": 9.934}, "sites": [["Gd", "2g", 0, 0.5, 0.2507], ["Zn", "1a", 0, 0, 0], ["Sb", "1c", 0.5, 0.5, 0.5], ["Sb", "1d", 0, 0, 0.5], ["Sb", "2g", 0, 0.5, 0.8452]], "relaxed_in": "r²SCAN+rVV10", "starting_structure": "a calculated one, made by putting other elements into a structure from the Materials Project or the Crystallography Open Database and relaxing it with the learned potential PET-OMat"}, "ground_state": {"method": "r²SCAN+rVV10", "program": "dft", "energy_above_hull_meV_per_atom": 0, "magnetic_order": "antiferromagnetic"}, "notes_on_the_results": {"notes": ["By Löwdin's projections, Sb1's p orbital along the axis of Vzz holds 1.39 electrons, and the two across it 1.00 each on average; Sb2's p orbital along the axis of Vzz holds 1.37 electrons, and the two across it 1.00 each on average; Sb3's p orbital along the axis of Vzz holds 1.38 electrons, and the two across it 1.31 each on average. These counts move charge from anions to cations, so they compare only between sites with like neighbours, and to about 0.03 electron. In our tests such counts followed large changes of a gradient, but not always those of about 10%.", "At Gd and Zn, a coarser mesh of k-points may change the gradient by up to a quarter, or by 0.04 × 10²¹ V/m² where it is small.", "Where the asymmetry is near 1, Vzz's sign and axis say little.", "The remaining notes are on the crystal's structure and ground state.", "r²SCAN+rVV10 can choose the wrong magnetic order in a metal."]}, "run_times": {"this_property": ["r²SCAN+rVV10 single point with electric field gradients, 2 runs (28 atoms, spin-polarised): 56 s (150 k-points) and 2.9 min (5×5×5 k-mesh) on 16 vCPUs (AMD EPYC).", "r²SCAN+rVV10 single point (28 atoms, 128 k-points, spin-polarised): 4.5 min on 16 vCPUs (Intel Xeon).", "Together these used 2.2 vCPU-hours."]}}